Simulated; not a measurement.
{"material": "amorphous SiO₂/largely crystalline HfO₂ with an oxide layer of 50% Ce and 50% Gd, at 10.9×10¹⁴ cations/cm²", "family": "thinner and thicker dipole layers between amorphous silica and largely crystalline hafnia", "design": {"dopant": "Ce", "codopant": "Gd", "share": 50, "cations": 12}, "added_cations_1e14_per_cm2": {"Ce": 5.44, "Gd": 5.44}, "method": "Learned potentials made this structure. NEP89 quenched the two films, and PET-MAD relaxed them, and then, with every mass set to 25 u, melted the middle of the stack at 5000 K, held it at 3200 K for 4.5 ps, cooled it to 1400 K in 9 ps and then to 100 K, and relaxed it. r²SCAN in VASP at 420 eV (PAW, Γ point, dipole correction) then relaxed it for up to 12 steps, towards 0.12 eV/Å. Atoms tagged 0 stayed where the potentials put them, and those tagged 2 moved as one body. A threshold shift is the vacuum step of a blank, which is the same stack with a layer of HfO₂, less this stack's. The learned potential is poor for open 4f shells, so it melted Y in place of Gd, and only the DFT relaxation tells the two apart. There Gd is trivalent, with its 4f electrons held in the core, so their levels are left out of the gap. Our DFT code has no PAW file of Eu, Gd or Yb with 4f in the core, so VASP calculated these cells. The undoped ones are our DFT code's. The blank's layer has as many cations as this one. What HSE06 adds to the blank is taken from a blank with eight. No cell was tested for whether bonds still join the silica to the hafnia.", "check_against_measurements": "At this dose the method failed its check. With La, Al and Y, mean shifts from the blank were 0.37 V off, where predicting no shift gives 0.29, though the three came out in the measured order. From the stack with no layer, which wasn't the check's zero, they were 0.20 V off. The measured values were interpolated or scaled from other doses, and the other elements and quantities are unchecked at this one. No measured shift was compared for Ce. Measured with Gd alone, in other stacks: about −0.35 V from a cap of unknown dose, though +0.11 V without the gate's silicon overlayer (Caraveo-Frescas et al., Applied Physics Letters, 2012).", "limits": "There is no silicon channel, gate metal or fixed charge, and the layer was put at the interface by hand. The potentials have no explicit long-range electrostatics. PET-MAD's energies favour large dipoles more than r²SCAN's do, so it probably exaggerates differences between layers. The slab's free faces can set its gap. The melt's height is fixed by an assumed volume for each oxide, which the added thickness mostly repeats.", "note": "This is one small glass. Its step scatters from glass to glass by 0.6 to 1.2 V, depending on the layer, so only the mean of many is a prediction. A state's shares are of its weight inside VASP's PAW spheres, and another division would give other shares.", "zero_of_the_shifts": "The blank only adds HfO₂ to HfO₂, which should shift nothing, yet its vacuum step lies 0.41 ± 0.05 V from that of the stack with no layer, for an unknown cause. So the zero of these shifts is unsure by about that much, and those from the blank were mostly more negative than the measured ones.", "threshold_shift_of_all_cells_V": {"mean": -0.702, "standard_error": 0.07, "cells": 125, "mean_from_the_stack_with_no_layer": -0.285}, "r2SCAN": {"vacuum_step_hafnia_less_silica_eV": -0.385, "slab_gap_eV": 1.099, "highest_filled_state_shares": {"O": 0.88, "Si": 0.0, "Hf": 0.06, "Ce": 0.05, "Gd": 0.01}, "lowest_empty_state_shares": {"O": 0.01, "Si": 0.0, "Hf": 0.0, "Ce": 0.99, "Gd": 0.0}, "threshold_shift_V": -1.64, "largest_force_left_eV_per_angstrom": 0.171, "dopants": {"Ce": {"effective_coordination_number": 4.9, "oxygen_bond_angstrom": 2.21, "share_of_its_oxygens_on_Si": 0.39, "share_of_its_oxygens_on_Hf": 0.5}, "Gd": {"effective_coordination_number": 5.9, "oxygen_bond_angstrom": 2.322, "share_of_its_oxygens_on_Si": 0.46, "share_of_its_oxygens_on_Hf": 0.46}}, "Si_O_Si_bridges": 39, "oxygens_on_one_Si": 18, "O_O_bonds": 0}, "structure_from_the_learned_potentials": {"cell_angstrom": [10.5, 10.5, 31.0], "elements": "O Si Si Si O O O Si O O O O O O O Si O O Si Si O O Si O O Si O O Si O Si O Si O Si O O O Si O O O O O Si Si O O O Si O O O O Si O O Si O O O O O Si O Si O Si Si Si O O O O O Hf O Hf O O Hf Hf Hf Hf Hf O O O Hf O O O O Hf O Hf O O O O O O O O O O O O O Hf O Hf Hf O Hf Hf O O O O Hf Hf O O O Hf O O Hf O Hf Hf Hf O O O Hf O O O O Hf O O O O O O Ce O O O O Ce O Gd Ce O Gd O Ce Ce O Gd O O O Ce O O Gd O O O O Gd Gd", "tags": "111010100110101011000100100011101000011111101111011010101000010100111010111121111111212121222221221212221222122122211111211122211122221122122121111111111111111111111111111111111", "positions_angstrom": [[9.495, 8.911, 13.888], [6.118, 10.013, 10.255], [0.935, 3.366, 13.49], [6.634, 8.382, 7.631], [7.905, 0.22, 14.443], [3.826, 2.789, 8.946], [2.324, 3.106, 14.237], [9.465, 2.589, 8.399], [0.504, 2.255, 7.935], [7.874, 2.269, 12.32], [1.224, 0.751, 10.115], [0.215, 10.23, 7.893], [3.887, 5.086, 12.694], [9.564, 5.928, 6.212], [4.824, 0.407, 9.802], [0.152, 10.073, 6.257], [0.768, 6.986, 13.913], [5.564, 2.543, 11.05], [8.408, 1.641, 5.962], [4.251, 2.934, 7.407], [5.741, 6.997, 7.633], [2.205, 0.079, 12.571], [5.97, 5.375, 7.554], [7.142, 5.053, 6.49], [6.939, 4.504, 11.669], [5.689, 0.572, 6.224], [8.088, 7.968, 7.088], [10.138, 7.206, 8.522], [8.549, 1.342, 11.188], [3.735, 8.468, 14.352], [7.127, 5.42, 10.367], [8.391, 1.663, 7.597], [6.478, 3.099, 12.278], [6.766, 9.087, 9.074], [2.854, 0.858, 6.27], [1.548, 0.157, 5.598], [4.211, 0.313, 5.554], [4.488, 0.578, 15.604], [10.264, 6.177, 9.785], [8.939, 6.294, 12.931], [6.475, 6.788, 10.924], [0.148, 0.743, 14.531], [3.422, 6.818, 10.825], [4.683, 4.481, 7.107], [9.854, 3.137, 16.017], [1.762, 1.241, 11.575], [5.44, 8.528, 16.427], [9.257, 2.219, 9.992], [3.076, 2.492, 6.345], [4.363, 7.586, 15.594], [0.184, 6.964, 11.21], [6.43, 4.784, 8.99], [0.908, 5.071, 9.64], [9.149, 4.119, 8.003], [10.479, 7.996, 14.91], [2.651, 0.53, 7.88], [0.869, 4.811, 12.608], [9.586, 7.378, 6.989], [9.504, 0.503, 5.564], [8.792, 3.213, 5.564], [6.974, 1.133, 5.374], [3.095, 2.134, 11.208], [6.045, 9.573, 6.719], [4.363, 1.896, 10.226], [5.433, 1.809, 7.261], [8.686, 4.574, 6.509], [10.211, 6.962, 20.38], [9.41, 0.097, 13.796], [0.015, 6.218, 12.696], [1.196, 0.878, 8.514], [9.377, 0.258, 12.125], [10.424, 8.464, 6.092], [1.146, 1.589, 19.349], [9.95, 3.797, 19.837], [1.36, 2.209, 21.888], [7.768, 10.414, 19.06], [10.17, 1.375, 23.811], [3.478, 4.738, 21.502], [6.283, 3.605, 19.398], [6.37, 0.355, 17.607], [10.043, 1.86, 20.832], [6.614, 3.546, 21.417], [6.854, 6.899, 20.881], [6.111, 10.058, 21.695], [6.67, 5.154, 25.2], [7.888, 5.215, 21.385], [4.921, 9.106, 25.564], [3.147, 3.567, 19.915], [4.921, 7.738, 24.094], [8.981, 1.53, 18.99], [3.166, 3.904, 23.614], [6.67, 6.622, 23.805], [10.173, 3.904, 23.617], [10.169, 5.153, 25.202], [3.168, 1.375, 23.808], [10.206, 8.871, 21.343], [4.917, 3.857, 25.564], [1.422, 9.103, 25.566], [9.392, 9.164, 19.458], [10.169, 6.623, 23.809], [4.21, 10.5, 21.413], [1.422, 3.856, 25.576], [1.419, 1.046, 25.626], [8.42, 1.049, 25.625], [0.744, 2.328, 12.23], [8.416, 6.301, 25.623], [6.677, 3.902, 23.616], [4.921, 1.047, 25.618], [3.211, 6.646, 20.37], [4.92, 2.488, 24.093], [6.677, 9.151, 23.611], [2.723, 1.31, 20.642], [1.419, 7.738, 24.091], [1.419, 6.3, 25.624], [8.42, 7.74, 24.092], [3.181, 8.608, 21.254], [8.495, 2.747, 21.958], [1.43, 7.896, 22.063], [0.494, 2.224, 16.748], [5.108, 8.038, 21.954], [10.17, 10.4, 25.197], [4.586, 3.144, 18.299], [1.701, 10.044, 20.847], [1.549, 5.074, 21.847], [3.172, 6.624, 23.809], [6.672, 10.403, 25.196], [10.172, 9.152, 23.61], [5.648, 3.29, 16.615], [4.415, 10.18, 17.591], [8.383, 7.836, 21.995], [1.419, 2.491, 24.1], [8.422, 2.492, 24.098], [3.169, 10.399, 25.196], [8.425, 3.858, 25.575], [9.325, 0.163, 21.444], [7.671, 6.564, 19.048], [3.169, 5.152, 25.2], [6.674, 1.374, 23.806], [5.426, 5.372, 21.34], [4.922, 6.3, 25.626], [8.423, 9.106, 25.567], [2.544, 7.222, 18.493], [3.169, 9.151, 23.609], [3.705, 8.922, 19.105], [1.105, 5.879, 18.384], [1.021, 8.469, 18.265], [5.809, 3.028, 13.74], [7.418, 0.454, 10.486], [2.509, 0.002, 14.736], [4.945, 6.262, 14.866], [6.689, 8.967, 20.142], [6.805, 7.921, 13.646], [8.373, 2.524, 16.26], [0.351, 0.022, 17.613], [8.799, 9.781, 17.17], [6.5, 1.645, 15.486], [9.672, 7.111, 18.32], [4.779, 2.846, 21.972], [4.143, 4.2, 14.935], [9.371, 7.371, 15.919], [10.068, 5.198, 21.628], [2.766, 5.005, 10.94], [6.781, 1.041, 20.602], [8.215, 3.523, 18.326], [5.822, 9.178, 11.575], [10.163, 3.529, 14.477], [9.805, 4.427, 17.05], [7.966, 8.051, 12.045], [3.303, 7.108, 16.703], [2.461, 0.017, 16.992], [1.259, 3.711, 18.28], [1.015, 8.989, 15.585], [4.016, 1.31, 18.83], [8.699, 5.75, 10.095], [3.187, 3.977, 17.171], [4.741, 7.252, 12.619], [7.557, 8.766, 15.621]]}, "structure_after_r2SCAN": {"cell_angstrom": [10.5, 10.5, 31.0], "elements": "O Si Si Si O O O Si O O O O O O O Si O O Si Si O O Si O O Si O O Si O Si O Si O Si O O O Si O O O O O Si Si O O O Si O O O O Si O O Si O O O O O Si O Si O Si Si Si O O O O O Hf O Hf O O Hf Hf Hf Hf Hf O O O Hf O O O O Hf O Hf O O O O O O O O O O O O O Hf O Hf Hf O Hf Hf O O O O Hf Hf O O O Hf O O Hf O Hf Hf Hf O O O Hf O O O O Hf O O O O O O Ce O O O O Ce O Gd Ce O Gd O Ce Ce O Gd O O O Ce O O Gd O O O O Gd Gd", "tags": "111010100110101011000100100011101000011111101111011010101000010100111010111121111111212121222221221212221222122122211111211122211122221122122121111111111111111111111111111111111", "positions_angstrom": [[9.554, 8.953, 13.718], [6.159, 10.071, 10.216], [0.972, 3.421, 13.332], [6.634, 8.382, 7.631], [7.884, 0.21, 14.316], [3.826, 2.789, 8.946], [2.352, 3.134, 14.081], [9.465, 2.589, 8.399], [0.504, 2.255, 7.935], [7.823, 2.284, 12.278], [1.194, 0.735, 10.094], [0.215, 10.23, 7.893], [3.936, 5.177, 12.555], [9.564, 5.928, 6.212], [4.818, 0.41, 9.799], [0.152, 10.073, 6.257], [0.797, 7.025, 13.876], [5.541, 2.632, 10.994], [8.408, 1.641, 5.962], [4.251, 2.934, 7.407], [5.741, 6.997, 7.633], [2.123, 0.043, 12.508], [5.97, 5.375, 7.554], [7.142, 5.053, 6.49], [6.968, 4.566, 11.642], [5.689, 0.572, 6.224], [8.088, 7.968, 7.088], [10.138, 7.206, 8.522], [8.512, 1.4, 11.118], [3.681, 8.665, 14.239], [7.13, 5.466, 10.334], [8.391, 1.663, 7.597], [6.461, 3.17, 12.216], [6.766, 9.087, 9.074], [2.854, 0.858, 6.27], [1.548, 0.157, 5.598], [4.211, 0.313, 5.554], [4.446, 0.802, 15.503], [10.269, 6.191, 9.779], [8.985, 6.267, 12.895], [6.461, 6.842, 10.843], [0.092, 0.852, 14.367], [3.364, 6.931, 10.717], [4.683, 4.481, 7.107], [9.902, 3.241, 15.812], [1.744, 1.233, 11.531], [5.334, 8.707, 16.324], [9.277, 2.296, 9.991], [3.076, 2.492, 6.345], [4.275, 7.764, 15.477], [0.168, 7.023, 11.176], [6.43, 4.784, 8.99], [0.908, 5.085, 9.628], [9.149, 4.119, 8.003], [10.498, 8.092, 14.818], [2.651, 0.53, 7.88], [0.96, 4.879, 12.488], [9.586, 7.378, 6.989], [9.504, 0.503, 5.564], [8.792, 3.213, 5.564], [6.974, 1.133, 5.374], [3.104, 2.083, 11.202], [6.045, 9.573, 6.719], [4.363, 1.898, 10.218], [5.433, 1.809, 7.261], [8.686, 4.574, 6.509], [10.2, 7.313, 20.246], [9.382, 0.128, 13.664], [0.068, 6.251, 12.652], [1.196, 0.878, 8.514], [9.317, 0.275, 11.998], [10.424, 8.464, 6.092], [1.162, 1.891, 19.173], [9.917, 4.091, 19.602], [1.362, 2.552, 21.675], [7.785, 10.668, 18.88], [10.204, 1.737, 23.587], [3.51, 5.07, 21.309], [6.286, 3.936, 19.249], [6.41, 0.482, 17.392], [10.04, 2.193, 20.629], [6.648, 3.968, 21.246], [6.865, 7.25, 20.697], [6.135, 10.387, 21.487], [6.704, 5.516, 24.976], [7.92, 5.597, 21.181], [4.956, 9.468, 25.34], [3.193, 3.867, 19.727], [4.956, 8.1, 23.87], [9.022, 1.772, 18.772], [3.2, 4.265, 23.39], [6.704, 6.983, 23.581], [10.208, 4.265, 23.393], [10.204, 5.514, 24.979], [3.202, 1.736, 23.585], [10.232, 9.208, 21.186], [4.951, 4.218, 25.34], [1.457, 9.464, 25.342], [9.472, 9.531, 19.298], [10.203, 6.984, 23.586], [4.243, 10.841, 21.194], [1.456, 4.217, 25.352], [1.453, 1.407, 25.402], [8.454, 1.411, 25.401], [0.739, 2.371, 12.104], [8.45, 6.662, 25.399], [6.711, 4.263, 23.393], [4.955, 1.409, 25.394], [3.247, 6.94, 20.215], [4.955, 2.85, 23.869], [6.712, 9.513, 23.387], [2.748, 1.638, 20.476], [1.453, 8.099, 23.867], [1.453, 6.661, 25.4], [8.455, 8.101, 23.868], [3.212, 8.949, 21.056], [8.511, 3.1, 21.733], [1.468, 8.248, 21.851], [0.577, 2.361, 16.524], [5.138, 8.397, 21.741], [10.204, 10.761, 24.973], [4.63, 3.408, 18.174], [1.746, 10.385, 20.642], [1.601, 5.397, 21.638], [3.206, 6.985, 23.585], [6.706, 10.764, 24.972], [10.206, 9.513, 23.386], [5.792, 3.469, 16.554], [4.408, 10.423, 17.462], [8.386, 8.227, 21.795], [1.453, 2.852, 23.876], [8.456, 2.854, 23.874], [3.203, 10.76, 24.972], [8.459, 4.219, 25.351], [9.361, 0.506, 21.267], [7.646, 6.916, 18.836], [3.203, 5.513, 24.977], [6.708, 1.735, 23.582], [5.452, 5.74, 21.158], [4.956, 6.661, 25.402], [8.458, 9.467, 25.343], [2.537, 7.458, 18.367], [3.203, 9.512, 23.385], [3.706, 9.167, 18.937], [1.078, 6.144, 18.244], [1.059, 8.731, 18.171], [5.779, 3.128, 13.661], [7.39, 0.61, 10.301], [2.443, 0.192, 14.669], [4.886, 6.454, 14.735], [6.718, 9.266, 19.946], [6.846, 7.925, 13.595], [8.435, 2.616, 16.061], [0.355, 0.264, 17.586], [8.838, 9.888, 17.041], [6.518, 1.742, 15.349], [9.682, 7.43, 18.18], [4.828, 3.202, 21.767], [4.164, 4.33, 14.834], [9.366, 7.483, 15.807], [10.109, 5.49, 21.402], [2.84, 5.065, 10.804], [6.819, 1.298, 20.338], [8.171, 3.75, 18.054], [5.947, 9.279, 11.581], [10.177, 3.625, 14.267], [9.861, 4.567, 16.787], [8.012, 8.016, 12.018], [3.222, 7.242, 16.565], [2.468, 0.16, 16.887], [1.279, 3.958, 18.064], [1.002, 9.121, 15.486], [4.052, 1.57, 18.657], [8.7, 5.779, 10.068], [3.262, 4.188, 16.972], [4.691, 7.401, 12.513], [7.492, 8.851, 15.607]]}, "run_times": ["melt and quench of 2 cells with the learned potential PET-MAD, 64 runs (177 atoms): 2,506 to 5,642 s each on 4 vCPUs (AMD EPYC, Intel Xeon).", "r²SCAN relaxation in VASP, 128 runs (177 atoms): 2,319 to 20,330 s each on 16 vCPUs (AMD EPYC, Intel Xeon).", "HSE06 single point in VASP, 4 runs (177 atoms): 1,984 to 5,320 s each on 16 vCPUs (AMD EPYC)."]}